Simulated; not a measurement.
{"formula": "Ca5Si2As6", "space_group": "Pbam", "property": "relaxed structure and formation energy", "method": {"name": "r²SCAN", "program": "dft", "known_error": "On compounds other than oxides and halides in our tests, it missed measured formation enthalpies by 0.06 eV per atom and volumes by 1.6% on average. Its competing phases and elements may have used any of our builds. Put on one zero, their energies agreed within 0.13 meV per atom in nine of ten, but about one magnetic run in fifty ended in another state."}, "notes": ["A learned potential took the relaxation's first steps, and DFT finished it. No distortion of lower symmetry was looked for, except any that an order of spins or orbitals brings, so the crystal may be unstable against one.", "The hull is built from a list of measured and predicted phases of these elements, in the same method. Most of those were relaxed by a learned potential and then loosely by DFT, which in a few left the potential's cell as it was.", "A label such as Ca1 counts that element's sites, in the structure's order.", "The formation energy is relative to fcc Ca, diamond Si and black As (not its usual form).", "Our list of phases has no other structure of this formula, so none was compared."], "caution": "Some of these results are doubtful; see the notes after them.", "structure": {"cell": {"a": 11.643, "b": 13.395, "c": 3.961}, "sites": [["Ca", "2a", 0, 0, 0], ["Ca", "4g", 0.1218, 0.2362, 0], ["Ca", "4g", 0.126, 0.5666, 0], ["Si", "4h", 0.22, 0.8981, 0.5], ["As", "4g", 0.1377, 0.8117, 0], ["As", "4h", 0.0794, 0.3897, 0.5], ["As", "4h", 0.1749, 0.0711, 0.5]], "relaxed_in": "r²SCAN", "before_relaxation": {"source": "a guess, made by putting other elements into another crystal's structure, and relaxing or resizing it with learned potentials", "space_group": "Pbam", "cell": {"a": 11.715, "b": 13.288, "c": 3.988}, "sites": [["Ca", "2a", 0, 0, 0], ["Ca", "4g", 0.1221, 0.2367, 0], ["Ca", "4g", 0.1253, 0.569, 0], ["Si", "4h", 0.2176, 0.8967, 0.5], ["As", "4g", 0.1368, 0.8107, 0], ["As", "4h", 0.0822, 0.3907, 0.5], ["As", "4h", 0.1747, 0.0716, 0.5]]}}, "values": {"formation_energy_eV_per_atom": -1.055, "energy_above_hull_meV_per_atom": 26, "cohesive_energy_eV_per_atom": 3.9, "band_gap_eV": 0.46, "gap_is_direct": false, "least_direct_gap_eV": 0.51, "density_g_per_cm3": 3.8, "volume_Å3_per_atom": 23.76, "magnetic_order": "none", "dimensions_of_bonding": 3, "is_polar": false, "nearest_neighbours_Å": {"Si–As": 2.34, "Ca–As": 2.9}, "neighbours": {"Ca1 and Ca2": "6 As at 2.90 to 3.09 Å [CaAs₆ octahedron, angles 82 to 97°]", "Ca3": "7 As at 3.05 to 3.29 Å", "Si": "4 As (1 at 2.34, 1 at 2.38 and 2 at 2.49 Å) [SiAs₄ tetrahedron, angles 106 to 112°]", "As1": "2 Si at 2.49 Å (106° apart) and 4 Ca at 2.98 to 3.29 Å", "As2 and As3": "1 Si at 2.34 to 2.38 Å and 6 Ca at 2.90 to 3.16 Å"}, "shortest_distances_of_other_pairs_Å": {"Ca–Ca": 3.43, "Ca–Si": 3.47, "Si–Si": 3.96}, "lowest_mixture_of_other_formulas": [{"formula": "Ca3Si2As4", "space_group": "P2_1/c", "share_of_atoms": 0.692, "formation_energy_eV_per_atom": -0.988, "structure_is_from": "the Materials Project"}, {"formula": "CaAs", "space_group": "P-62m", "share_of_atoms": 0.308, "formation_energy_eV_per_atom": -1.288, "structure_is_from": "the Materials Project"}], "energy_above_that_mixture_meV_per_atom": 26}, "notes_on_the_results": {"notes": ["With a gap as narrow as this crystal's, r²SCAN can put the wrong valley lowest, as it does in Ge.", "Through its 6 As, Ca1 shares faces with 2 Ca, edges with 4 Ca and 4 Si, and corners with 12 Ca (Ca–As–Ca 122 to 160°). Through its 6 As, Ca2 shares faces with 3 Ca, edges with 3 Ca and 2 Si, and corners with 11 Ca (Ca–As–Ca 122 to 160°) and 4 Si. Through its 7 As, Ca3 shares faces with 5 Ca, edges with 4 Ca and 2 Si, and corners with 9 Ca and 4 Si. Through its 4 As, Si shares edges with 6 Ca, and corners with 8 Ca and 2 Si (Si–As–Si 106°).", "The relaxed crystal is itself among the listed phases, one built by analogy with a form of Ca₅Sn₂As₆.", "No moments survive from a start with parallel spins.", "The band gap is indirect, from the zone-boundary point k = (0, 0.5, 0) to Γ. At their nearest, the two edges' k-points lie 0.23 Å⁻¹ apart. The least direct gap lies at Γ. Here k is in the reciprocal axes of the conventional cell.", "In r²SCAN, a gap as narrow as this crystal's is often half the real one, or less."]}, "run_times": {"relaxation_and_ground_state": ["The learned potential PET-MAD, first guess at the structure, which DFT may not use (26 atoms): 23 s on 4 vCPUs (AMD EPYC).", "r²SCAN single point (26 atoms, 20 k-points, spin-polarised): 45 s on 4 vCPUs (AMD EPYC).", "r²SCAN single point (26 atoms, 84 k-points): 16 s on 16 vCPUs (AMD EPYC).", "r²SCAN relaxation (26 atoms, 32 k-points, 5 steps): 19 s on 16 vCPUs (AMD EPYC).", "r²SCAN single point with band energies, 2 runs (26 atoms, 40 k-points): 15 s (bands at 15 k-points) and 37 s (bands at 75 k-points) on 16 vCPUs (AMD EPYC).", "Together these used 28 vCPU-minutes."]}}